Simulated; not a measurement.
{"formula": "Sr5Ca3Mn7TiO24", "space_group": "Cm", "property": "band gap", "method": {"name": "HSE06, without phonons or spin–orbit coupling", "program": "dft", "known_error": "In our tests on 44 magnetic insulators of 3d metals, HSE06 missed the measured gap, mostly an edge of absorption, by 0.7 eV on average, and was usually too wide."}, "notes": ["Whether the gap is direct is left open, since the calculated cell is nearly 4 copies of a smaller one, whose bands it folds together.", "The remaining notes are on the crystal's structure and ground state.", "r²SCAN+U can choose the wrong magnetic order, or give one to a crystal that really has none."], "caution": "The crystal's structure or ground state is in some doubt; see the notes after the results.", "values": {"band_gap_eV": 2.01, "gap_type": null, "least_direct_gap_eV": null, "sizes_of_the_largest_moments_within_atomic_spheres_μB": {"Mn": 2.55}}, "structure": {"cell": {"a": 10.765, "b": 10.693, "c": 7.544, "beta": 90.03}, "sites": [["Sr", "2a", 0, 0, 0], ["Sr", "2a", -0.0008, 0, 0.4981], ["Sr", "2a", 0.4967, 0, -0.0005], ["Sr", "4b", 0.2462, 0.2492, 0.0004], ["Ca", "2a", 0.4945, 0, 0.4972], ["Ca", "4b", 0.2486, 0.247, 0.4974], ["Mn", "2a", 0.2481, 0, 0.2522], ["Mn", "2a", 0.2481, 0, 0.7458], ["Mn", "2a", 0.7457, 0, 0.2513], ["Mn", "4b", 0.4978, 0.2489, 0.2521], ["Mn", "4b", 0.4976, 0.2491, 0.7458], ["Ti", "2a", 0.7454, 0, 0.7453], ["O", "2a", 0.2661, 0, 0.9993], ["O", "2a", 0.2283, 0, 0.4988], ["O", "2a", 0.7202, 0, 0.4945], ["O", "2a", 0.7673, 0, 0.0034], ["O", "4b", 0.1196, 0.3735, 0.7687], ["O", "4b", 0.1212, 0.3754, 0.2262], ["O", "4b", 0.123, 0.1252, 0.2333], ["O", "4b", 0.1232, 0.1251, 0.7654], ["O", "4b", 0.3693, 0.3714, 0.2797], ["O", "4b", 0.373, 0.1243, 0.2797], ["O", "4b", 0.373, 0.1243, 0.7179], ["O", "4b", 0.3721, 0.3705, 0.7218], ["O", "4b", 0.5267, 0.2448, 0.4986], ["O", "4b", 0.4772, 0.2516, 0.9996]], "relaxed_in": "r²SCAN+U (U = 1.7 eV on Mn and 1.4 eV on Ti)", "starting_structure": "a calculated one from the Materials Project"}, "ground_state": {"method": "r²SCAN+U", "program": "dft", "energy_above_hull_meV_per_atom": 38, "band_gap_eV": 0.97, "magnetic_order": "ferrimagnetic", "kind_of_order_is_decided_in_this_method": false}, "notes_on_the_results": {"notes": ["The remaining notes are on the crystal's structure and ground state.", "The magnetic order is undecided, since the lowest states are too close to rank with confidence."]}, "run_times": {"this_property": ["HSE06 single point with band energies (40 atoms, 16 k-points, bands at 2 k-points, spin-polarised): 3.6 min on 16 vCPUs (Intel Xeon)."]}}